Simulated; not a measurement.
{"material": "PtSn₄ on AlAs(110)", "family": "metallic compounds on III–V and II–VI semiconductors", "design": {"semiconductor": "AlAs", "face": "(110)", "contact": "PtSn4"}, "name": "PtSn₄ on AlAs(110)", "semiconductor": "AlAs", "semiconductor_face": "(110)", "contact": "PtSn4", "contact_structure": "relaxed from COD 1522862", "contact_space_group": "Ccce", "spin": "none, so any magnetic order is left out", "terminating_element": null, "segregated_element": null, "method": "Periodic cells of alternating semiconductor and contact, each with two interfaces and its own orientation of the contact, which takes the strain. The learned potential PET-MAD chose each cell's endings and arrangement. Our DFT code then relaxed all but the semiconductor's middle in r²SCAN (PAW, 480 eV). A barrier joins r²SCAN's Fermi level to the bulk's HSE06 band edges through the electrostatic potential in that middle, with spin–orbit coupling in the valence edge. It and the interface energy are means of the cell's two interfaces. The interface energy is against the bulk semiconductor and the strained contact, whose strain energy is the learned potential's, at the chemical potentials given, which are in the middle of any range that is left free, and against the pure element for any added atoms. That with no reservoir has each cell at the potentials that favour it least, of those that the two crystals allow. A relaxation has settled once its forces are under 0.12 eV/Å and the next step promises under 0.03 eV, or once they are under 0.35 eV/Å and two steps have gained under 0.03 eV.", "check_against_measurements": {"summary": "This method failed its comparison with measurements on such contacts. Against 47 published barriers of cleanly laid contacts on III–V crystals, nearly all pure metals and two on an antimony-covered face, it was 0.30 eV off (root mean square), and 0.19 eV too low on average. The difference between two contacts on one crystal was 0.22 eV off, which is worse than the 0.17 eV of predicting none, though the difference between two semiconductors under one metal did beat that. These compounds, the ordered alloys and interface energies are unchecked. So these values are this method's, and aren't known to be a real contact's.", "properties": {}}, "notes": ["with one cell, the barrier is that of the arrangement found, and another search could give a different one", "arsenic's chemical potential is against its layers as r²SCAN relaxed them, which lie much further apart than in grey arsenic", "every interface is clean and at 0 K; the search lets the outer 3 to 4 Å of each crystal mix, which for a reactive metal can take up most or all of the contact, as that may be only 11 Å thick", "the search is short and can miss the lowest arrangement, and the barriers have no image lowering or band bending", "the k-mesh is shifted to leave out the zone's centre, so states at a band's very edge aren't sampled; a negative barrier means that the Fermi level lies in the band, and its size is rough", "VASP supplied the band edges' small steps from the k-mesh to the true extrema, and the spin–orbit shift"], "electron_barrier_eV": 1.0, "hole_barrier_eV": 0.99, "hse06_band_gap_eV": 1.99, "interface_energy_J_per_m2": 0.9, "interface_energy_with_no_reservoir_J_per_m2": 0.99, "values_are": "means over the cells", "cells_without_a_result": 0, "barrier_standard_error_eV": 0.14, "barrier_standard_error_is": "from the 0.14 eV by which such a contact's cells usually scatter", "chemical_potentials_against_the_elements_eV": {"Al": -0.63, "As": -0.63, "Pt": -0.8, "Sn": -0.2}, "cells": [{"contact_face": "(001)", "contact_strains_percent": [5.9, -3.7], "area_angstrom2": 113.9, "formula": "Al64As65Pt14Sn53", "electron_barrier_eV": 1.0, "hole_barrier_eV": 0.99, "interface_energy_J_per_m2": 0.9, "k_mesh": [4, 2, 1], "largest_force_eV_per_angstrom": 0.072, "relaxation_settled": true, "thickest_mixed_layer_angstrom": 0.0, "contact_atoms": 67, "contact_atoms_over_3.6_angstrom_from_the_semiconductors": 45, "structure_from_the_learned_potential": {"lattice_angstrom": [[4.014, 5.676, 0.0], [-12.041, 11.353, 0.0], [-3.556, 5.951, 40.72]], "species": ["Sn", "Sn", "Sn", "Sn", "Sn", "Sn", "Pt", "Sn", "Sn", "Sn", "Sn", "Sn", "Pt", "Pt", "Sn", "Sn", "Sn", "Sn", "Sn", "Sn", "Sn", "Al", "Al", "Al", "As", "As", "Al", "As", "As", "As", "As", "As", "As", "As", "As", "Al", "Al", "Al", "Al", "Al", "Al", "Al", "Al", "Al", "Al", "As", "As", "As", "As", "As", "Al", "As", "Al", "As", "Al", "As", "Al", "As", "Al", "As", "Al", "As", "Al", "As", "Al", "As", "Al", "As", "Al", "As", "Al", "As", "Al", "As", "Al", "As", "Al", "As", "Al", "As", "Al", "As", "Al", "As", "Al", "As", "Al", "As", "Al", "As", "Al", "As", "Al", "As", "Al", "As", "Al", "As", "Al", "As", "Al", "As", "Al", "As", "Al", "As", "Al", "As", "Al", "As", "Al", "As", "Al", "As", "Al", "As", "Al", "As", "Al", "As", "As", "As", "As", "As", "As", "Al", "Al", "Al", "Al", "Al", "Al", "Al", "Al", "Al", "Al", "As", "As", "As", "As", "As", "As", "As", "Al", "As", "As", "As", "Al", "Al", "Al", "Al", "Sn", "Sn", "Sn", "Sn", "Sn", "Pt", "Pt", "Sn", "Sn", "Sn", "Sn", "Pt", "Pt", "Sn", "Pt", "Sn", "Sn", "Sn", "Sn", "Sn", "Sn", "Sn", "Sn", "Sn", "Sn", "Pt", "Pt", "Pt", "Sn", "Sn", "Sn", "Sn", "Sn", "Sn", "Sn", "Sn", "Sn", "Sn", "Sn", "Sn", "Sn", "Sn", "Sn", "Pt", "Pt", "Pt"], "cartesian_positions_angstrom": [[-11.092, 13.356, -17.343], [2.178, 6.946, -17.442], [-6.47, 13.215, -16.893], [-1.583, 7.952, -17.054], [-4.412, 7.236, -16.863], [-7.624, 7.969, -16.357], [-0.097, 5.877, -16.495], [-9.832, 10.859, -16.25], [-2.048, 10.361, -15.277], [-2.517, 4.546, -15.994], [-8.697, 15.112, -16.116], [-5.048, 9.846, -15.105], [-5.806, 7.301, -14.433], [-10.155, 13.211, -14.664], [0.294, 4.004, -14.679], [1.174, 7.418, -14.573], [-0.188, 0.273, -14.095], [-3.491, 6.18, -13.757], [-7.764, 11.983, -14.059], [-4.278, 12.323, -13.516], [-2.017, 8.487, -12.46], [-6.016, 8.5, -12.229], [-10.009, 14.013, -12.284], [-5.934, 14.155, -12.074], [-8.001, 10.017, -12.139], [-4.086, 10.068, -11.922], [-2.038, 2.769, -12.022], [-3.905, 4.335, -11.879], [-8.015, 15.52, -12.079], [0.008, 4.124, -12.028], [-6.016, 7.175, -10.074], [-10.02, 12.739, -10.131], [-1.998, 7.136, -10.058], [2.01, 6.99, -10.064], [-6.022, 12.793, -10.012], [-0.042, 5.654, -10.065], [-8.016, 11.335, -10.066], [-7.983, 16.953, -10.07], [-3.985, 11.421, -9.908], [-4.028, 5.756, -9.913], [-6.025, 8.533, -8.025], [-10.036, 14.155, -8.082], [-2.002, 2.801, -8.055], [-1.987, 8.523, -8.02], [-6.027, 14.211, -8.005], [-0.008, 4.232, -8.056], [-3.994, 4.247, -8.0], [-3.998, 9.922, -7.991], [-8.041, 15.6, -8.027], [-8.028, 9.945, -8.037], [-8.028, 11.353, -6.021], [-6.021, 12.772, -6.021], [-4.014, 5.676, -6.021], [-2.007, 7.095, -6.021], [-4.014, 11.353, -6.021], [-6.021, 7.095, -6.021], [0.0, 0.0, -6.021], [-10.034, 12.772, -6.021], [0.0, 5.676, -6.021], [2.007, 7.095, -6.021], [-6.021, 14.191, -4.014], [-8.028, 9.934, -4.014], [-2.007, 8.514, -4.014], [-4.014, 4.257, -4.014], [-6.021, 8.514, -4.014], [-4.014, 9.934, -4.014], [2.007, 2.838, -4.014], [-8.028, 15.61, -4.014], [-2.007, 2.838, -4.014], [0.0, 4.257, -4.014], [-8.028, 11.353, -2.007], [-6.021, 12.772, -2.007], [-4.014, 5.676, -2.007], [-2.007, 7.095, -2.007], [-4.014, 11.353, -2.007], [-6.021, 7.095, -2.007], [0.0, 0.0, -2.007], [-10.034, 12.772, -2.007], [0.0, 5.676, -2.007], [2.007, 7.095, -2.007], [-6.021, 14.191, 0.0], [-8.028, 9.934, 0.0], [-2.007, 8.514, 0.0], [-4.014, 4.257, 0.0], [-6.021, 8.514, 0.0], [-4.014, 9.934, 0.0], [2.007, 2.838, 0.0], [-8.028, 15.61, 0.0], [-2.007, 2.838, 0.0], [0.0, 4.257, 0.0], [-8.028, 11.353, 2.007], [-6.021, 12.772, 2.007], [-4.014, 5.676, 2.007], [-2.007, 7.095, 2.007], [-4.014, 11.353, 2.007], [-6.021, 7.095, 2.007], [0.0, 0.0, 2.007], [-10.034, 12.772, 2.007], [0.0, 5.676, 2.007], [2.007, 7.095, 2.007], [-6.021, 14.191, 4.014], [-8.028, 9.934, 4.014], [-2.007, 8.514, 4.014], [-4.014, 4.257, 4.014], [-6.021, 8.514, 4.014], [-4.014, 9.934, 4.014], [2.007, 2.838, 4.014], [-8.028, 15.61, 4.014], [-2.007, 2.838, 4.014], [0.0, 4.257, 4.014], [-8.028, 11.353, 6.021], [-6.021, 12.772, 6.021], [-4.014, 5.676, 6.021], [-2.007, 7.095, 6.021], [-4.014, 11.353, 6.021], [-6.021, 7.095, 6.021], [0.0, 0.0, 6.021], [-10.034, 12.772, 6.021], [0.0, 5.676, 6.021], [2.007, 7.095, 6.021], [-0.011, 4.225, 8.004], [-8.045, 15.634, 8.052], [-8.016, 9.937, 7.999], [-4.011, 9.927, 8.027], [-4.012, 4.224, 8.013], [-6.03, 14.224, 8.029], [-6.016, 8.515, 8.016], [-2.011, 8.498, 8.023], [-10.033, 14.177, 8.065], [-2.014, 2.798, 8.072], [-7.997, 11.432, 9.928], [-4.05, 11.391, 9.995], [-4.032, 5.632, 10.009], [-0.004, 5.614, 10.008], [-8.027, 17.041, 10.087], [-2.025, 7.048, 10.016], [-10.032, 12.784, 10.122], [1.971, 7.09, 10.15], [-5.994, 12.846, 10.071], [-6.021, 7.07, 10.005], [-4.087, 10.038, 12.028], [-4.119, 4.295, 12.08], [-2.106, 8.619, 11.892], [-8.008, 15.533, 12.006], [-7.909, 9.953, 11.852], [-0.047, 4.1, 11.945], [-5.939, 8.43, 12.057], [-2.148, 2.714, 12.317], [-10.015, 14.043, 12.308], [-5.918, 14.207, 12.179], [0.21, 6.094, 13.676], [-7.68, 11.879, 13.77], [-5.205, 6.194, 13.797], [-4.53, 11.131, 14.527], [-2.505, 7.254, 14.158], [-5.715, 13.568, 14.61], [-9.982, 12.923, 14.518], [-9.559, 15.443, 15.455], [-7.132, 8.933, 14.859], [-10.967, 10.446, 14.454], [-2.542, 4.564, 15.309], [-2.351, 10.984, 16.048], [0.029, 4.716, 16.095], [-0.522, 2.199, 14.857], [-8.794, 10.678, 16.301], [-5.655, 7.701, 17.154], [0.789, 7.331, 16.445], [-5.206, 13.872, 17.383], [-2.683, 8.391, 16.756], [-1.449, 5.485, 18.269], [-3.976, 11.04, 18.2], [-10.318, 11.282, 18.541], [-0.311, 10.535, 17.779], [-6.932, 10.425, 18.322], [3.105, 4.132, 18.506], [-0.718, 8.041, 18.633], [-7.351, 7.82, 19.423], [-10.062, 13.6, 20.086], [-7.945, 13.201, 16.567], [0.152, 2.822, 18.075], [0.64, 5.872, 21.723], [-2.933, 8.833, 20.125], [-5.578, 14.619, 20.633], [-0.568, 2.724, 21.053], [1.812, 6.781, 19.137], [-5.075, 6.48, 20.23], [-7.746, 12.287, 20.614], [0.061, 8.796, 21.16], [-6.338, 9.381, 21.466], [-9.047, 15.334, 22.09], [-2.192, 5.498, 21.25], [-4.163, 11.554, 21.496], [-10.704, 11.785, 22.173], [-1.823, 10.335, 22.349], [-8.271, 10.681, 22.873], [1.324, 5.232, 24.217]]}, "structure_relaxed_in_r2scan": {"lattice_angstrom": [[4.014, 5.676, 0.0], [-12.041, 11.353, 0.0], [-3.504, 5.919, 40.817]], "species": ["Sn", "Sn", "Sn", "Sn", "Sn", "Sn", "Pt", "Sn", "Sn", "Sn", "Sn", "Sn", "Pt", "Pt", "Sn", "Sn", "Sn", "Sn", "Sn", "Sn", "Sn", "Al", "Al", "Al", "As", "As", "Al", "As", "As", "As", "As", "As", "As", "As", "As", "Al", "Al", "Al", "Al", "Al", "Al", "Al", "Al", "Al", "Al", "As", "As", "As", "As", "As", "Al", "As", "Al", "As", "Al", "As", "Al", "As", "Al", "As", "Al", "As", "Al", "As", "Al", "As", "Al", "As", "Al", "As", "Al", "As", "Al", "As", "Al", "As", "Al", "As", "Al", "As", "Al", "As", "Al", "As", "Al", "As", "Al", "As", "Al", "As", "Al", "As", "Al", "As", "Al", "As", "Al", "As", "Al", "As", "Al", "As", "Al", "As", "Al", "As", "Al", "As", "Al", "As", "Al", "As", "Al", "As", "Al", "As", "Al", "As", "Al", "As", "As", "As", "As", "As", "As", "Al", "Al", "Al", "Al", "Al", "Al", "Al", "Al", "Al", "Al", "As", "As", "As", "As", "As", "As", "As", "Al", "As", "As", "As", "Al", "Al", "Al", "Al", "Sn", "Sn", "Sn", "Sn", "Sn", "Pt", "Pt", "Sn", "Sn", "Sn", "Sn", "Pt", "Pt", "Sn", "Pt", "Sn", "Sn", "Sn", "Sn", "Sn", "Sn", "Sn", "Sn", "Sn", "Sn", "Pt", "Pt", "Pt", "Sn", "Sn", "Sn", "Sn", "Sn", "Sn", "Sn", "Sn", "Sn", "Sn", "Sn", "Sn", "Sn", "Sn", "Sn", "Pt", "Pt", "Pt"], "cartesian_positions_angstrom": [[-11.15, 13.415, -17.326], [2.156, 6.981, -17.544], [-6.473, 13.255, -16.949], [-1.607, 7.977, -16.986], [-4.475, 7.253, -16.895], [-7.691, 8.047, -16.318], [-0.081, 5.909, -16.519], [-9.85, 10.889, -16.267], [-2.114, 10.409, -15.411], [-2.523, 4.563, -16.078], [-8.712, 15.135, -16.228], [-5.122, 9.928, -15.16], [-5.854, 7.342, -14.455], [-10.172, 13.275, -14.675], [0.197, 4.023, -14.666], [1.27, 7.396, -14.592], [-0.12, 0.21, -14.131], [-3.544, 6.189, -13.798], [-7.79, 11.994, -14.093], [-4.309, 12.249, -13.491], [-2.037, 8.417, -12.398], [-6.0, 8.493, -12.243], [-10.012, 14.034, -12.297], [-5.876, 14.123, -12.067], [-7.977, 10.02, -12.146], [-4.069, 10.025, -11.876], [-2.049, 2.775, -12.02], [-3.925, 4.323, -11.915], [-7.973, 15.488, -12.091], [0.005, 4.126, -11.997], [-6.015, 7.174, -10.078], [-10.008, 12.746, -10.139], [-2.001, 7.106, -10.009], [2.017, 6.988, -10.066], [-6.016, 12.79, -9.992], [-0.035, 5.648, -10.041], [-8.004, 11.332, -10.065], [-7.967, 16.954, -10.087], [-3.978, 11.414, -9.894], [-4.042, 5.731, -9.923], [-6.025, 8.526, -8.031], [-10.028, 14.149, -8.088], [-1.995, 2.797, -8.06], [-1.992, 8.525, -8.011], [-6.025, 14.209, -8.007], [0.003, 4.225, -8.041], [-3.992, 4.239, -7.996], [-4.001, 9.92, -7.976], [-8.037, 15.605, -8.033], [-8.026, 9.943, -8.03], [-8.028, 11.353, -6.021], [-6.021, 12.772, -6.021], [-4.014, 5.676, -6.021], [-2.007, 7.095, -6.021], [-4.014, 11.353, -6.021], [-6.021, 7.095, -6.021], [0.0, 0.0, -6.021], [-10.034, 12.772, -6.021], [0.0, 5.676, -6.021], [2.007, 7.095, -6.021], [-6.021, 14.191, -4.014], [-8.028, 9.934, -4.014], [-2.007, 8.514, -4.014], [-4.014, 4.257, -4.014], [-6.021, 8.514, -4.014], [-4.014, 9.934, -4.014], [2.007, 2.838, -4.014], [-8.028, 15.61, -4.014], [-2.007, 2.838, -4.014], [0.0, 4.257, -4.014], [-8.028, 11.353, -2.007], [-6.021, 12.772, -2.007], [-4.014, 5.676, -2.007], [-2.007, 7.095, -2.007], [-4.014, 11.353, -2.007], [-6.021, 7.095, -2.007], [0.0, 0.0, -2.007], [-10.034, 12.772, -2.007], [0.0, 5.676, -2.007], [2.007, 7.095, -2.007], [-6.021, 14.191, 0.0], [-8.028, 9.934, 0.0], [-2.007, 8.514, 0.0], [-4.014, 4.257, 0.0], [-6.021, 8.514, 0.0], [-4.014, 9.934, 0.0], [2.007, 2.838, 0.0], [-8.028, 15.61, 0.0], [-2.007, 2.838, 0.0], [0.0, 4.257, 0.0], [-8.028, 11.353, 2.007], [-6.021, 12.772, 2.007], [-4.014, 5.676, 2.007], [-2.007, 7.095, 2.007], [-4.014, 11.353, 2.007], [-6.021, 7.095, 2.007], [0.0, 0.0, 2.007], [-10.034, 12.772, 2.007], [0.0, 5.676, 2.007], [2.007, 7.095, 2.007], [-6.021, 14.191, 4.014], [-8.028, 9.934, 4.014], [-2.007, 8.514, 4.014], [-4.014, 4.257, 4.014], [-6.021, 8.514, 4.014], [-4.014, 9.934, 4.014], [2.007, 2.838, 4.014], [-8.028, 15.61, 4.014], [-2.007, 2.838, 4.014], [0.0, 4.257, 4.014], [-8.028, 11.353, 6.021], [-6.021, 12.772, 6.021], [-4.014, 5.676, 6.021], [-2.007, 7.095, 6.021], [-4.014, 11.353, 6.021], [-6.021, 7.095, 6.021], [0.0, 0.0, 6.021], [-10.034, 12.772, 6.021], [0.0, 5.676, 6.021], [2.007, 7.095, 6.021], [0.008, 4.24, 8.001], [-8.036, 15.641, 8.055], [-8.011, 9.936, 7.996], [-4.005, 9.918, 8.011], [-4.007, 4.217, 8.001], [-6.025, 14.223, 8.033], [-6.013, 8.513, 8.015], [-2.008, 8.492, 8.022], [-10.022, 14.18, 8.067], [-1.996, 2.812, 8.071], [-7.981, 11.419, 9.938], [-4.044, 11.374, 9.976], [-4.026, 5.615, 10.0], [0.035, 5.669, 9.982], [-8.003, 17.049, 10.091], [-2.021, 7.038, 10.004], [-10.007, 12.787, 10.117], [2.008, 7.121, 10.153], [-5.981, 12.83, 10.053], [-6.012, 7.054, 9.988], [-4.095, 10.012, 11.998], [-4.107, 4.261, 12.056], [-2.11, 8.597, 11.888], [-7.96, 15.521, 12.004], [-7.916, 9.91, 11.847], [0.054, 4.11, 11.862], [-5.949, 8.397, 12.051], [-2.045, 2.823, 12.275], [-9.952, 14.042, 12.298], [-5.914, 14.161, 12.174], [0.156, 5.96, 13.769], [-7.665, 11.772, 13.836], [-5.182, 6.164, 13.794], [-4.491, 11.152, 14.463], [-2.497, 7.188, 14.12], [-5.692, 13.525, 14.572], [-10.001, 12.891, 14.47], [-9.585, 15.434, 15.447], [-7.15, 8.912, 14.891], [-10.984, 10.403, 14.498], [-2.567, 4.488, 15.288], [-2.373, 11.034, 16.074], [-0.02, 4.524, 16.173], [-0.566, 2.093, 14.687], [-8.801, 10.672, 16.364], [-5.613, 7.742, 17.197], [0.747, 7.231, 16.452], [-5.25, 13.86, 17.407], [-2.635, 8.414, 16.661], [-1.442, 5.401, 18.326], [-4.003, 11.094, 18.222], [-10.342, 11.212, 18.592], [-0.312, 10.561, 17.805], [-6.916, 10.431, 18.351], [3.032, 4.136, 18.501], [-0.761, 8.04, 18.58], [-7.391, 7.867, 19.474], [-10.108, 13.61, 20.133], [-7.978, 13.205, 16.57], [0.162, 2.549, 18.018], [0.664, 5.94, 21.726], [-2.953, 8.907, 20.102], [-5.571, 14.712, 20.748], [-0.596, 2.9, 21.042], [1.788, 6.803, 19.165], [-5.062, 6.532, 20.239], [-7.77, 12.323, 20.633], [0.042, 8.823, 21.103], [-6.315, 9.429, 21.512], [-9.08, 15.29, 22.176], [-2.241, 5.64, 21.294], [-4.152, 11.609, 21.546], [-10.783, 11.912, 22.277], [-1.828, 10.303, 22.354], [-8.359, 10.691, 22.833], [1.33, 5.234, 24.206]]}}], "notes_on_the_results": {"notes": ["the search could add or remove atoms at the chemical potentials given, as if from a reservoir, and the interface energy includes what that gained; had the two crystals been their only source, with pure elements left over, the same cells would give 0.99 J/m², or less if those elements reacted in turn"]}, "run_times": ["structure search with the learned potential PET-MAD (196 atoms): 843 s on 16 vCPUs (AMD EPYC).", "r²SCAN relaxation in our DFT code (196 atoms): 184 s on 60 vCPUs (Intel Xeon).", "r²SCAN single point in our DFT code (196 atoms): 484 s on 60 vCPUs (Intel Xeon)."]}